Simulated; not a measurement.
{"title": "an adsorbed RuF₂ taking F from the terrace, and leaving as RuF₃, on RuAl(110) with 1 F on the cell's terrace", "sort": "a metal adatom's uptake of a ligand, and its desorption", "process": "chemical etching, by neutral molecules or atoms in a vacuum, with no ions, light or solvent", "equation": "*RuF₂ + *F → RuF₃(g)", "notation": "A star marks an atom or group that is bound to the metal, and (g) one molecule in the gas. The adatom is written with every ligand that touches it, whether or not that also touches the terrace.", "surface": "RuAl(110), with one Ru adatom as *RuF₂, and 1 further F on the terrace in each cell (1.0 per nm²). A learned potential relaxed 240 arrangements, and DFT 3 of the lowest that have just those ligands on the adatom, a further F near it and a whole terrace. The lowest that kept those ligands and the terrace in DFT is used, and another form may be lower.", "series": [{"series": "A metal's adatom takes a ligand from the terrace and desorbs (the element that it takes: F; the atoms of that element that it already has: 2; its other ligands, which are O atoms: 0; the atoms of that element on the cell's terrace: 1)", "what_changes": "the metal and its face", "here": "Ru on RuAl(110)"}, {"series": "A metal's adatom takes a ligand from the terrace and desorbs (the metal and its face: Ru on RuAl(110); the atoms of that element that it already has: 2; its other ligands, which are O atoms: 0; the atoms of that element on the cell's terrace: 1)", "what_changes": "the element that it takes", "here": "F"}, {"series": "A metal's adatom takes a ligand from the terrace and desorbs (the metal and its face: Ru on RuAl(110); the element that it takes: F; its other ligands, which are O atoms: 0; the atoms of that element on the cell's terrace: 1)", "what_changes": "the atoms of that element that it already has", "here": 2}, {"series": "A metal's adatom takes a ligand from the terrace and desorbs (the metal and its face: Ru on RuAl(110); the element that it takes: F; the atoms of that element that it already has: 2; its other ligands, which are O atoms: 0)", "what_changes": "the atoms of that element on the cell's terrace", "here": 1}], "method": {"slab": "The slab was cut from the bulk crystal, with 4 atomic layers. The lowest 2 are held at the bulk's places. For this record DFT relaxed all but the 32 held atoms of the slab's 68 (Al₃₂Ru₃₃F₃), in a periodic cell of 11.91 by 10.31 Å at 125° (1.00 nm²) that is 22.5 Å high.", "dft": "Plane-wave PAW DFT, with a cutoff of 570 eV (around which the plane waves fade out), a 3×3 mesh of k-points centred on Γ, Gaussian smearing of 0.2 eV and a dipole correction. Each gas is one molecule in a box, at the same cutoff. Structures were converged on r²SCAN+rVV10's own forces, to 0.03 eV/Å unless a doubt says otherwise, by our optimiser, in which a learned potential only chooses the next point. Each energy is then a single point with a search for lower electronic states, magnetic ones included. The values in rev-vdW-DF2 and RPBE are such single points on r²SCAN+rVV10's structures, and not those methods' own minima or saddles. RPBE has no dispersion term, so can put a state that dispersion binds, as it does a large adsorbed molecule, far too high.", "search": "Paths were searched with the potential PET-MAD (PET-MAD-S 1.6, learned from r²SCAN without spin), with D3(BJ) added. From 2 choices of reacting atoms it relaxed 94 poses with the bonds half made, tried to climb from 0 of them to saddles, and drove the bonds from 10 other starts, and found 8 paths, repeats included. The choices were of these sorts: with F pulled along the terrace; with F pulled off the terrace. 3 of the lowest paths were then tried in DFT. The record gives the lowest, preferring those without side reactions. Each saddle has a negative curvature in DFT, and was followed down on both sides. A lower path, or another reaction altogether, may exist. Beside those counts, a second search from 20 new starts, with another learned potential, offered DFT one further path. A further search with the first potential set a terrace's F down all around the group, and pulled it in from 2 places where it came to rest. That gave no path, or none that looked clearly better, for DFT to follow. The path leaves out a move of over 1 Å on the terrace. So a learned potential tried 227 hops, turns and uptakes, in search of a whole route, with any minima that the terrace's symmetry or an exchange of like atoms relates taken as one. DFT sized 1 route, by a few steps of relaxation at new minima, and across the proposed modes of new saddles.", "zero_point_terms": "They are harmonic, from the vibrations of 8 atoms at and around the reacting bonds, with all the others held.", "warnings": "The optimiser's points go through the program's interface for dynamics, which can warn of a trajectory's energy whenever the search jumps to an unrelated structure. A real change of electronic state at a given structure shows against its single point, and is then listed as a doubt."}, "known_errors": ["This sort of step hasn't been checked against measurements. In a related check of 14 measured bonds of H, O, Cl and I atoms to metals, r²SCAN+rVV10 overbound by a mean 12% (28% in the four with a halogen), where RPBE erred by 5%.", "In 25 such steps whose site and path were searched again, from other seeds and harder, the barrier moved by a mean 0.09 eV (16%). It fell by 0.1 to 0.2 eV in four, and rose by 0.1 to 0.5 eV in six. ", "Energies are electronic ones, extrapolated to no smearing, with no zero-point, thermal or entropy terms and no spin–orbit coupling. They hold for this slab and coverage, and the slab's size wasn't varied for this case.", "The adatom stands for one that a step edge, an ion or earlier etching has supplied, and the cost of making it isn't included. Real metals often etch through a thicker reacted layer, or as dimers and trimers, which weren't calculated."], "doubts": ["The leaving molecule has an open shell, for which semilocal DFT without spin–orbit coupling is less sure. That bears only on the energies to the gas.", "Some of these results are doubtful; see the notes after them."], "reacting_bonds": {"mechanism_searched": "The adatom binds one more F, which may also stay bound to the terrace. The path ends at the adsorbed RuF₃, if that has a minimum, and the desorption is then given only as an energy.", "bonds_to_form": ["Ru65–F68"], "bonds_free_to_break_or_stay": ["Al58–F68", "Ru50–F68"]}, "outcome": "One saddle was found on the path. The step's largest rise is from the surface before the step to the products apart. The barrier counts from before a move of 1.6 Å to the path's start, whose own saddle wasn't located. At the path's end the new ligand is on 1 terrace atom.", "values": [{"quantity": "barrier", "definition": "The energy of the saddle less that of the surface before the step. The path itself starts 0.14 eV above the latter, and no saddle between those two was converged.", "eV": {"r²SCAN+rVV10": 0.95, "rev-vdW-DF2": 0.9, "RPBE": 0.86}, "agreement": "The slab's 2 methods with dispersion span 0.05 eV, or 5% of r²SCAN+rVV10's value.", "zero_point_term_to_add_eV": {"r²SCAN+rVV10": -0.02}}, {"quantity": "reverse barrier", "definition": "The energy of the saddle less that of the path's end.", "eV": {"r²SCAN+rVV10": 0.14, "rev-vdW-DF2": 0.09, "RPBE": 0.08}, "agreement": "The slab's 2 methods with dispersion span 0.05 eV, or 36% of r²SCAN+rVV10's value.", "zero_point_term_to_add_eV": {"r²SCAN+rVV10": -0.01}}, {"quantity": "largest rise", "definition": "Each method's own largest rise from one state to a later one, between the reactants and the products, among the states that it calculated. In r²SCAN+rVV10 it's from the surface before the step to the products apart.", "eV": {"r²SCAN+rVV10": 5.4, "rev-vdW-DF2": 5.43, "RPBE": 3.9}, "agreement": "The slab's 2 methods with dispersion span 0.03 eV, or 1% of r²SCAN+rVV10's value."}, {"quantity": "reaction energy", "definition": "The energy of the products apart less that of the surface before the step. It's negative where the step releases energy. The surface after was relaxed from this path's end, and may not be in its lowest form.", "eV": {"r²SCAN+rVV10": 5.4, "rev-vdW-DF2": 5.43, "RPBE": 3.9}, "agreement": "The slab's 2 methods with dispersion agree on the sign, and span 0.03 eV, or 1% of r²SCAN+rVV10's value. RPBE, without dispersion, has the same sign as r²SCAN+rVV10."}, {"quantity": "reaction energy before anything leaves", "definition": "The energy of the path's end less that of the surface before the step. The path's end may not be the adsorbed product's lowest form.", "eV": {"r²SCAN+rVV10": 0.82, "rev-vdW-DF2": 0.81, "RPBE": 0.77}, "agreement": "The slab's 2 methods with dispersion agree on the sign, and span 0.01 eV, or 1% of r²SCAN+rVV10's value. RPBE, without dispersion, has the same sign as r²SCAN+rVV10.", "zero_point_term_to_add_eV": {"r²SCAN+rVV10": 0.0}}, {"quantity": "desorption energy of what leaves", "definition": "The energy of the products apart less that of the path's end. It includes the surface's relaxation afterwards, and no barrier to it was searched for. The path's end may not be the adsorbed product's lowest form.", "eV": {"r²SCAN+rVV10": 4.58, "rev-vdW-DF2": 4.62, "RPBE": 3.12}, "agreement": "The slab's 2 methods with dispersion agree on the sign, and span 0.04 eV, or 1% of r²SCAN+rVV10's value. RPBE, without dispersion, has the same sign as r²SCAN+rVV10."}, {"quantity": "reaction energy to the lowest adsorbed product found", "definition": "The energy of the lowest adsorbed product of a separate search, to which no path was calculated, less that of the surface before the step. In it the adatom is on 4 terrace atoms, and has F at 1.87 Å (clear of the terrace), F at 2.06 Å (on 1 terrace atom) and F at 2.06 Å (on 1 terrace atom).", "eV": {"r²SCAN+rVV10": 0.21, "rev-vdW-DF2": 0.12, "RPBE": -0.06}, "agreement": "The slab's 2 methods with dispersion agree on the sign, and span 0.09 eV, or 43% of r²SCAN+rVV10's value. RPBE, without dispersion, has the opposite sign to r²SCAN+rVV10."}, {"quantity": "desorption energy from the lowest adsorbed product found", "definition": "The energy of the products apart less that of this adsorbed product. No barrier to it was searched for.", "eV": {"r²SCAN+rVV10": 5.19, "rev-vdW-DF2": 5.32, "RPBE": 3.95}, "agreement": "The slab's 2 methods with dispersion agree on the sign, and span 0.13 eV, or 3% of r²SCAN+rVV10's value. RPBE, without dispersion, has the same sign as r²SCAN+rVV10."}], "rate_constants": {"about": "log₁₀ of rates in s⁻¹ over one saddle at one site, by harmonic transition-state theory. Each takes its method's energies, and r²SCAN+rVV10's quantum vibrations of the atoms that the zero-point terms cover, with those under 50 cm⁻¹ raised to that. The spread is that of the methods with dispersion. It isn't the whole error, since tunnelling, other paths, anharmonic motion and the other atoms' entropy are left out. None is given where a barrier is too low for the theory, or from a molecule that the method binds by under 3kT. They haven't been checked against measurements, and aren't rates of growth or etching.", "tables": [{"of": "From the surface before the step over the saddle. The products lie above this saddle, so the whole step can be far slower.", "rates": [{"celsius": 25, "log10_per_second": {"r²SCAN+rVV10": -3.4, "rev-vdW-DF2": -2.5, "RPBE": -1.8}, "spread_in_decades": 0.9}, {"celsius": 250, "log10_per_second": {"r²SCAN+rVV10": 3.5, "rev-vdW-DF2": 4.0, "RPBE": 4.4}, "spread_in_decades": 0.5}, {"celsius": 600, "log10_per_second": {"r²SCAN+rVV10": 7.2, "rev-vdW-DF2": 7.5, "RPBE": 7.7}, "spread_in_decades": 0.3}]}, {"of": "Backwards from the path's end over the saddle.", "rates": [{"celsius": 25, "log10_per_second": {"r²SCAN+rVV10": 10.5, "rev-vdW-DF2": 11.2, "RPBE": 11.4}, "spread_in_decades": 0.7}, {"celsius": 250, "log10_per_second": {"r²SCAN+rVV10": 11.5, "rev-vdW-DF2": 11.9, "RPBE": 12.0}, "spread_in_decades": 0.4}, {"celsius": 600, "log10_per_second": {"r²SCAN+rVV10": 12.0, "rev-vdW-DF2": 12.2, "RPBE": 12.3}, "spread_in_decades": 0.2}]}]}, "notes": ["In rev-vdW-DF2 the atoms' moments differ much from r²SCAN+rVV10's in the surface before the step, the saddle, the path's end and the surface after the step.", "In RPBE the atoms' moments differ much from r²SCAN+rVV10's in the surface before the step, the saddle, the path's end and the surface after the step."], "states": {"about": "All of these are r²SCAN+rVV10's, unless a key names another method. An atom's number is its place in the cell, and a bonded neighbour is any atom within about 1.3 times the sum of the covalent radii, which at a saddle can be a mere contact. Energies count from the surface before the step, with any arriving gas far away. An imaginary wavenumber is from DFT's curvature along a direction that the optimiser's model gave, so its size is a lower limit. Atoms' moments are Hirshfeld's. Where a molecule has no bound empty level, its LUMO is a state of its box. A d band's centre is taken from 10 eV below the Fermi level to 5 eV above. The dipole is the whole cell's, and is positive where its positive end is on top.", "in_order": [{"state": "the surface before the step", "is": "a minimum", "energy_eV": 0.0, "lengths_Å": {"Ru65–F68": 4.08, "Al58–F68": 1.76, "Ru50–F68": 2.38}, "bonded_neighbours_Å": {"Ru50": "F68 2.38, Al63 2.52, Al61 2.52, Al42 2.55, Al64 2.59, Al48 2.60, Al58 2.79, Ru52 2.84, Ru34 2.92, Ru35 2.96, Ru56 3.06", "Al58": "F68 1.76, Ru53 2.48, Ru51 2.50, Ru35 2.56, Ru37 2.60, Ru52 2.68, Ru50 2.79, Al43 2.93, Al60 2.95, Al64 3.04", "Ru65": "F66 2.04, F67 2.04, Ru51 2.36, Ru49 2.38, Al57 2.80, Al64 2.81", "F68": "Al58 1.76, Ru50 2.38"}, "bader_charges_e": {"Ru50": -1.54, "Al58": 2.12, "Ru65": 0.46, "F68": -0.85}, "moments_muB": {"cell": -0.76, "Ru50": -0.42, "Al58": 0.0, "Ru65": -1.03, "F68": -0.02}, "work_function_eV": 4.79, "d_band_centres_from_the_fermi_level_eV": {"Ru50": -1.26, "Ru65": -1.64}, "cell's_moment_by_method_muB": {"r²SCAN+rVV10": 0.8, "rev-vdW-DF2": 0.0, "RPBE": 0.0}, "dipole_e_Å": 0.03}, {"state": "the path's start", "is": "a minimum", "energy_eV": 0.14, "lengths_Å": {"Ru65–F68": 3.8, "Al58–F68": 1.75, "Ru50–F68": 3.84}, "other_bonds_since_the_reactants": "Ru53–F68 formed"}, {"state": "the saddle", "is": "a saddle", "energy_eV": 0.95, "lengths_Å": {"Ru65–F68": 2.41, "Al58–F68": 2.6, "Ru50–F68": 4.17}, "angles_deg": {"Al58–F68–Ru65": 114, "Ru50–F68–Ru65": 92}, "imaginary_wavenumber_per_cm": 165, "bonded_neighbours_Å": {"Ru50": "Al63 2.48, Al64 2.53, Al48 2.56, Al42 2.58, Al61 2.59, Al58 2.59, Ru34 2.92, Ru56 2.92, Ru35 2.98, Ru52 3.06", "Al58": "Ru52 2.50, Ru35 2.55, Ru51 2.57, Ru50 2.59, Ru37 2.59, Ru53 2.61, Al42 2.94, Al64 2.99, Al60 2.99, Al43 3.07", "Ru65": "F66 2.05, F67 2.05, Ru49 2.33, Ru51 2.48, Al57 2.77, Al64 2.77", "F68": "Ru51 2.10"}, "bader_charges_e": {"Ru50": -1.93, "Al58": 1.83, "Ru65": 0.56, "F68": -0.71}, "moments_muB": {"cell": -0.09, "Ru50": -0.2, "Al58": 0.02, "Ru65": -1.09, "F68": -0.03}, "work_function_eV": 4.94, "dipole_e_Å": -0.06, "other_bonds_since_the_reactants": "Ru51–F68 formed"}, {"state": "the path's end", "is": "a minimum", "energy_eV": 0.82, "lengths_Å": {"Ru65–F68": 2.13, "Al58–F68": 3.32, "Ru50–F68": 4.82}, "bonded_neighbours_Å": {"Ru50": "Al63 2.48, Al64 2.53, Al48 2.56, Al42 2.58, Al58 2.59, Al61 2.59, Ru56 2.91, Ru34 2.93, Ru35 2.97, Ru52 3.05", "Al58": "Ru52 2.50, Ru35 2.53, Ru37 2.55, Ru51 2.56, Ru50 2.59, Ru53 2.60, Al42 2.92, Al64 2.97, Al43 3.00, Al60 3.00", "Ru65": "F67 2.05, F66 2.05, F68 2.13, Ru49 2.31, Ru51 2.52, Al57 2.76, Al64 2.77", "F68": "Ru51 2.13, Ru65 2.13"}, "bader_charges_e": {"Ru50": -1.92, "Al58": 1.79, "Ru65": 0.64, "F68": -0.67}, "moments_muB": {"cell": 0.16, "Ru50": -0.2, "Al58": 0.01, "Ru65": -0.97, "F68": -0.05}, "work_function_eV": 5.03, "dipole_e_Å": -0.11, "other_bonds_since_the_reactants": "Ru51–F68 formed"}, {"state": "the surface after the step", "is": "a minimum", "bonded_neighbours_Å": {"Ru50": "Al48 2.58, Al63 2.58, Al42 2.58, Al64 2.58, Al58 2.58, Al61 2.58, Ru35 2.97, Ru34 2.97, Ru56 2.97, Ru52 2.98", "Al58": "Ru35 2.56, Ru37 2.57, Ru53 2.58, Ru52 2.58, Ru51 2.58, Ru50 2.58, Al43 2.96, Al42 2.97, Al64 2.98, Al60 2.98"}, "bader_charges_e": {"Ru50": -1.83, "Al58": 1.72}, "moments_muB": {"cell": 0.01, "Ru50": -0.3, "Al58": 0.01}, "work_function_eV": 4.83, "cell's_moment_by_method_muB": {"r²SCAN+rVV10": 0.0, "rev-vdW-DF2": 0.0, "RPBE": 0.0}, "dipole_e_Å": 0.0}, {"state": "the leaving gas", "is": "a molecule of RuF₃", "lengths_Å": {"Ru65–F68": 1.83}, "bonded_neighbours_Å": {"Ru65": "F68 1.83, F67 1.85, F66 1.85", "F68": "Ru65 1.83"}, "bader_charges_e": {"Ru65": 1.68, "F68": -0.51}, "moments_muB": {"molecule": 3.0, "Ru65": 2.41, "F66": 0.2, "F67": 0.2, "F68": 0.18}, "homo_lumo_gap_eV": {"r²SCAN+rVV10": 1.47}}]}, "structures": {"about": "Positions in Å of the reacting groups and the atoms that hold them, with the vacuum along +z. The minima and saddles are r²SCAN+rVV10's. The slab is periodic in its plane, so two bonded atoms may be printed a cell apart.", "the path's start": "Ru49 2.95 4.20 12.30; Ru50 5.93 -0.11 12.25; Ru51 6.00 4.23 12.25; Ru53 8.80 4.24 12.28; Al57 4.49 6.39 12.45; Al58 7.43 1.97 12.40; Al64 4.46 1.97 12.44; Ru65 4.53 4.19 14.11; F66 4.54 2.16 14.27; F67 4.52 6.22 14.29; F68 8.00 2.66 13.91", "the saddle": "Ru49 2.84 4.22 12.28; Ru50 5.93 -0.06 12.27; Ru51 6.07 4.21 12.35; Ru53 8.89 4.21 12.28; Al57 4.49 6.38 12.42; Al58 7.45 2.04 12.31; Al64 4.46 2.00 12.38; Ru65 4.31 4.18 14.09; F66 4.31 2.13 14.19; F67 4.39 6.22 14.25; F68 6.63 3.54 14.26", "the path's end": "Ru49 2.79 4.21 12.26; Ru50 5.93 -0.03 12.27; Ru51 6.07 4.21 12.39; Ru53 8.91 4.21 12.29; Al57 4.48 6.38 12.40; Al58 7.45 2.06 12.26; Al64 4.48 2.04 12.40; Ru65 4.21 4.21 14.09; F66 4.30 2.16 14.21; F67 4.30 6.26 14.21; F68 6.30 4.22 14.51"}, "notes_on_the_results": {"doubts": ["In r²SCAN+rVV10 this slab is slightly lower with weak magnetic moments, which may be an artefact of the functional.", "The relaxation of the leaving gas ran out of steps, with a largest force of 0.17 eV/Å."]}, "run_times": ["search for an adatom's site with the learned potential PET-MAD and D3(BJ), 2 runs (68 atoms): 455 s each on 16 vCPUs (AMD EPYC).", "r²SCAN+rVV10 relaxation, with the learned potential PET-MAD choosing the steps, 11 runs (64 to 68 atoms): 288 to 1,781 s each on 16 vCPUs (AMD EPYC, Intel Xeon, Intel Xeon 6975P-C).", "r²SCAN+rVV10 single point, with a search for lower electronic states, 14 runs (64 to 68 atoms): 346 to 3,045 s each on 16 vCPUs (AMD EPYC, Intel Xeon).", "r²SCAN+rVV10 relaxations of a molecule in the DFT code, from several shapes and spins (4 atoms): 2,422 s on 8 vCPUs (AMD EPYC).", "search for the step's paths with the learned potential PET-MAD and D3(BJ) (68 atoms): 714 s on 16 vCPUs (Intel Xeon).", "starts for a second search with the learned potential PET-MAD and D3(BJ) (68 atoms): 393 s on 8 vCPUs (AMD EPYC).", "searches for saddles and their ends with a learned potential, and not DFT, 8 runs (68 atoms): 4 to 157 s each on one shared H100.", "single points on a second search's paths with the learned potential PET-MAD and D3(BJ) (68 atoms): 34 s on 4 vCPUs (Intel Xeon).", "r²SCAN+rVV10 search for saddles and their ends in the DFT code, with the learned potential PET-MAD choosing the steps (68 atoms): 3,567 s on 16 vCPUs (AMD EPYC).", "r²SCAN+rVV10 relaxation of a molecule in the DFT code, with the learned potential PET-MAD choosing the steps, 3 runs (4 atoms): 400 to 928 s each on 8 vCPUs (Intel Xeon).", "r²SCAN+rVV10 single point of a molecule in the DFT code, with a search for lower electronic states, 2 runs (4 atoms): 131 to 304 s each on 8 vCPUs (Intel Xeon).", "rev-vdW-DF2 single point of a molecule in the DFT code, with a search for lower electronic states (4 atoms): 46 s on 8 vCPUs (AMD EPYC 9755).", "RPBE single point of a molecule in the DFT code, with a search for lower electronic states (4 atoms): 121 s on 8 vCPUs (Intel Xeon).", "rev-vdW-DF2 single point, with a search for lower electronic states, 2 runs (68 atoms): 229 to 322 s each on 16 vCPUs (AMD EPYC, Intel Xeon).", "RPBE single point, with a search for lower electronic states, 2 runs (68 atoms): 231 to 493 s each on 16 vCPUs (Intel Xeon).", "rev-vdW-DF2 single points on 3 structures in the DFT code, with a search for lower electronic states (68 atoms): 701 s on 16 vCPUs (Intel Xeon).", "RPBE single points on 3 structures in the DFT code, with a search for lower electronic states (68 atoms): 3,653 s on 16 vCPUs (Intel Xeon).", "r²SCAN+rVV10 force constants by finite differences in the DFT code, 4 runs (64 to 68 atoms): 1,119 to 3,750 s each on 16 vCPUs (AMD EPYC, Intel Xeon).", "search for paths from an adatom's other sides with the learned potential PET-MAD and D3(BJ) (68 atoms): 563 s on 16 vCPUs (AMD EPYC).", "relaxations with a learned potential, and not DFT (68 atoms): 1 s on one shared H100.", "r²SCAN+rVV10 rough relaxation of a proposed saddle across its mode in the DFT code, with the learned potential PET-MAD choosing the steps, 2 runs (68 atoms): 751 to 935 s each on 16 vCPUs (Intel Xeon 6975P-C, Intel Xeon Platinum 8488C).", "r²SCAN+rVV10 rough relaxation of a proposed minimum in the DFT code, with the learned potential PET-MAD choosing the steps (68 atoms): 751 s on 16 vCPUs (AMD EPYC 9755)."]}